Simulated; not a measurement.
{"formula": "AgCu2SbS4", "space_group": "I-42m", "property": "point defect", "of": {"defect": "Cu vacancy"}, "method": {"name": "HSE06 supercell at one k-point, with the atoms held where r²SCAN left them after a search in PBEsol, and corrected for its size", "program": "VASP 6.6.1, with our DFT code for the band gap and the permittivities, and pydefect 0.10.1 for the correction", "known_error": "This sort of defect wasn't checked systematically, but donors' levels deeper than 0.1 eV were 0.3 eV from measured ones on average, and anion vacancies' 0.5 eV; those tests had no host whose gap r²SCAN closes."}, "notes": ["A shallow level's depth isn't the hybrid's own, since the model takes its mass and permittivity from the study in r²SCAN.", "The values leave out spin–orbit coupling.", "The remaining notes are on the crystal's structure and ground state.", "r²SCAN puts Cu's and Ag's filled d levels too high, so such a compound's gap is typically 0.6 to 1.1 eV too narrow, and can close."], "caution": "Some of these results are doubtful; see the notes after them.", "structure": {"cell": {"a": 5.579, "c": 10.71}, "sites": [["Ag", "2a", 0, 0, 0], ["Cu", "4d", 0, 0.5, 0.25], ["Sb", "2b", 0, 0, 0.5], ["S", "8i", 0.2402, 0.2402, 0.3603]], "relaxed_in": "r²SCAN", "starting_structure": "a calculated one from the Alexandria database"}, "values": {"host_band_gap_eV": 0.71, "stable_charges": [0, -1], "transition_levels": [{"charges": "0/-1", "above_valence_band_eV": 0.02, "below_conduction_band_eV": 0.69, "kind": "shallow acceptor"}]}, "ground_state": {"method": "r²SCAN", "program": "our DFT code", "energy_above_hull_meV_per_atom": 18, "magnetic_order": "none"}, "notes_on_the_results": {"notes": ["Charges from +1 to −1 were calculated, in a supercell of 48 atoms whose images lie 10.3 Å apart. There, at one mean-value k-point, away from Γ, VASP relaxed six defect structures with PBEsol, and then, with r²SCAN, the best at each charge that the defect held. A relaxation stops, often at its first step in the second functional, once it is predicted to gain under 4 meV more in the first or 8 meV in the second, and that gain is counted. One that runs out of steps may have up to 50 meV left. The size correction (after Kumagai and Oba) uses a static permittivity of 14.9 to 19.5 by axis, from our DFT code's perturbation theory with r²SCAN. That functional gives this crystal next to no gap, so the permittivity is a rough one, from a coarse k-mesh that avoids the points of high symmetry.", "VASP then ran HSE06 on two of the defect's structures and on the perfect cell, with the atoms held. Those are the states that were stable in r²SCAN or might become so, and the hybrid hasn't tested any other charge. The valence-band top is the perfect cell's highest level, moved by r²SCAN's step from its k-point to the true top, and the gap of 0.7 eV is HSE06's by our DFT code.", "As the Fermi level rises through the gap, the defect's charge goes from 0 to −1. (0/−1) is shallow: no deeper state of its hole was found, and a hydrogen-like model with a calculated band mass of 0.33 free-electron masses binds it by roughly 0.017 eV. No positive state was found to be stable in the gap.", "Counting from the valence-band top, the study from r²SCAN's energies, in the same gap, has (0/−1) shallow, about 0.017 eV from the valence-band top by a hydrogen-like model.", "At a charge of −1, its 4 nearest S (at first 2.30 Å away) move about 0.05 Å inwards.", "In HSE06 some of the charge is in a band at a charge of 0, so that state is left out.", "These further numbers aren't settled. A state at a charge of 0 isn't counted, since some of the charge is in a band. If it is counted, then by HSE06's own states, at 0 and −1, (0/−1) lies 0.02 eV inside the valence band. The energy of so spread a hole depends on the cell. At its one k-point, the perfect crystal's highest filled level lies 0.20 eV below the valence-band top, and the hole gains up to 0.13 eV by exchange with itself.", "With so narrow a gap in r²SCAN the bands are far from parabolic, so the band mass is rough, and so is a shallow level's depth.", "In r²SCAN the crystal's bands meet or nearly do, so its step to the valence-band top is rough."]}, "run_times": {"this_property": ["Our DFT code, r²SCAN single point (8 atoms, 75 k-points): 9 s on 4 vCPUs (AMD EPYC).", "Our DFT code, HSE06 single point with band energies, 2 runs (8 atoms, 5×5×5 k-mesh): 37 s (bands at 2 k-points) and 1.8 min (bands at 3 k-points) on 16 vCPUs (AMD EPYC).", "Our DFT code, HSE06 single point (8 atoms, 5×5×5 k-mesh): 39 s on 16 vCPUs (AMD EPYC).", "Our DFT code, r²SCAN single point with band energies (8 atoms, 147 k-points, bands at 4 k-points): 6 s on 4 vCPUs (AMD EPYC 9R45).", "Our DFT code, r²SCAN DFPT permittivity and Born charges with their ground state (8 atoms, 75 k-points): 9.4 min on 4 vCPUs (Intel Xeon 6975P-C).", "Our DFT code, r²SCAN DFPT Γ-point phonons with their ground state (8 atoms, 75 k-points): 47 min on 4 vCPUs (Intel Xeon Platinum 8259CL).", "pydefect, finite-size charge corrections, 6 runs: 2 to 3 s each on 4 vCPUs, summing to 15 s.", "Its runs, timed or not, include those on the perfect crystal, and the semilocal search for the defect's structures."]}}